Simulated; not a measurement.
{"formula": "Ti3MoCo2", "space_group": "P4/mmm", "property": "relaxed structure and formation energy", "method": {"name": "r²SCAN", "program": "dft", "known_error": "On magnetic metals in our tests, it missed measured formation enthalpies by 0.08 eV per atom and volumes by 2% on average. Its competing phases and elements may have used any of our builds. Put on one zero, their energies agreed within 0.13 meV per atom in nine of ten, but about one magnetic run in fifty ended in another state."}, "notes": ["A learned potential took the relaxation's first steps, and DFT finished it. No distortion of lower symmetry was looked for, except any that an order of spins or orbitals brings, so the crystal may be unstable against one.", "The hull is built from a list of measured and predicted phases of these elements, in the same method. Most of those were relaxed by a learned potential and then loosely by DFT, which in a few left the potential's cell as it was.", "In our tests the cohesive energies of 22 transition metals missed by 0.4 eV per atom on average, and a compound carries its elements' errors in proportion.", "The states at the Fermi level are averaged over about 0.1 eV.", "A label such as Ti1 counts that element's sites, in the structure's order.", "The formation energy is relative to ω-Ti (lower in r²SCAN than its usual form), bcc Mo and ferromagnetic fcc Co (lower in r²SCAN than its usual form).", "Our list of phases has no other structure of this formula, so none was compared.", "r²SCAN puts the magnetic metals Cr, Fe and Co too low in energy beside many of their compounds, so one that has been made can seem unstable, most of all where that element is among its competing phases. In our tests, the formation energies of CoSb, Co₂P, Zr₂Co, HfCo₂, FeGe, FeSi and Cr₃Si lay about 0.1 to 0.2 eV per atom above measured ones, but those of Pt's alloys with Cr or Fe (CrPt₃, FePt, FePt₃ and Fe₃Pt) lay about as far below.", "r²SCAN can give a metal moments that are too large, or that the real one lacks, and can choose the wrong order."], "structure": {"cell": {"a": 3.062, "c": 9.047}, "sites": [["Ti", "1a", 0, 0, 0], ["Ti", "2g", 0, 0, 0.3275], ["Mo", "1d", 0.5, 0.5, 0.5], ["Co", "2h", 0.5, 0.5, 0.1575]], "relaxed_in": "r²SCAN", "before_relaxation": {"source": "a calculated one from the Alexandria database", "space_group": "P4/mmm", "cell": {"a": 3.061, "c": 9.012}, "sites": [["Ti", "1a", 0, 0, 0], ["Ti", "2g", 0, 0, 0.3259], ["Mo", "1d", 0.5, 0.5, 0.5], ["Co", "2h", 0.5, 0.5, 0.1548]]}}, "values": {"formation_energy_eV_per_atom": -0.274, "energy_above_hull_meV_per_atom": 37, "cohesive_energy_eV_per_atom": 5.13, "band_gap_eV": 0.0, "states_at_fermi_level_per_eV_per_atom": 0.7, "unenhanced_sommerfeld_coefficient_mJ_per_K2_per_mol_of_atoms": 1.66, "density_g_per_cm3": 7.0, "volume_Å3_per_atom": 14.14, "magnetic_order": "antiferromagnetic", "kind_of_order_is_decided_in_this_method": true, "net_moment_μB_per_formula_unit": 0.0, "dimensions_of_bonding": 3, "is_polar": false, "nearest_neighbours_Å": {"Ti–Co": 2.59, "Ti–Mo": 2.67}, "neighbours": {"Ti1": "8 Co at 2.59 Å and 6 Ti (2 at 2.96 and 4 at 3.06 Å)", "Ti2": "4 Co at 2.66 Å, 4 Mo at 2.67 Å and 6 Ti (1 at 2.96, 4 at 3.06 and 1 at 3.12 Å)", "Mo": "8 Ti at 2.67 Å, 4 Mo at 3.06 Å and 2 Co at 3.10 Å", "Co": "8 Ti (4 at 2.59 and 4 at 2.66 Å), 5 Co (1 at 2.85 and 4 at 3.06 Å) and 1 Mo at 3.10 Å"}, "lowest_mixture_of_other_formulas": [{"formula": "TiCo", "space_group": "Pm-3m", "share_of_atoms": 0.667, "formation_energy_eV_per_atom": -0.408, "structure_is_from": "the Materials Project"}, {"formula": "Ti3Mo2", "space_group": "R-3m", "share_of_atoms": 0.208, "formation_energy_eV_per_atom": -0.101, "structure_is_by_analogy": true}, {"formula": "TiMo2", "space_group": "I4/mmm", "share_of_atoms": 0.125, "formation_energy_eV_per_atom": -0.147, "structure_is_from": "OQMD"}], "energy_above_that_mixture_meV_per_atom": 37}, "notes_on_the_results": {"notes": ["The relaxed crystal is itself among the listed phases, one from Alexandria."]}, "run_times": {"relaxation_and_ground_state": ["The learned potential PET-OMat, first guess at the structure, which DFT may not use (6 atoms): 10 s on 4 vCPUs (AMD EPYC).", "r²SCAN single point, 2 runs (6 atoms, spin-polarised): 15 s (128 k-points) and 27 s (486 k-points, light settings) on 4 vCPUs (AMD EPYC).", "r²SCAN relaxation (6 atoms, 432 k-points, spin-polarised, 5 steps): 21 s on 4 vCPUs (AMD EPYC).", "r²SCAN relaxation, 3 runs (spin-polarised): from 12 s (6 atoms, 432 k-points, 5 steps) to 20 s (12 atoms, 242 k-points, 5 steps) on 16 vCPUs (AMD EPYC), summing to 48 s.", "r²SCAN single point, 17 runs: from 7 s (6 atoms, 486 k-points, light settings) to 40 s (6 atoms, 1,024 k-points, spin-polarised) on 4 vCPUs (AMD EPYC), summing to 5.3 min.", "r²SCAN single point, 6 runs (spin-polarised): from 12 s (12 atoms, 300 k-points, light settings) to 32 s (24 atoms, 192 k-points, light settings) on 16 vCPUs (AMD EPYC), summing to 98 s.", "r²SCAN single point with band energies (12 atoms, 512 k-points, bands at 162 k-points, spin-polarised): 27 s on 16 vCPUs (AMD EPYC).", "Together these used 72 vCPU-minutes."]}}